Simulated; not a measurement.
{"material": "amorphous SiO₂/largely crystalline HfO₂ with an oxide layer of 75% P and 25% Po", "family": "dipole layers between amorphous silica and largely crystalline hafnia", "design": {"dopant": "P", "codopant": "Po", "share": 25}, "added_cations_1e14_per_cm2": {"P": 5.44, "Po": 1.81}, "method": "Learned potentials made this structure. NEP89 quenched the two films, and PET-MAD relaxed them, and then, with every mass set to 25 u, melted the middle of the stack at 5000 K, held it at 3200 K for 4.5 ps, cooled it to 1400 K in 9 ps and then to 100 K, and relaxed it. r²SCAN at 500 eV (PAW, Γ point, dipole correction) then relaxed it for up to 12 steps, towards 0.12 eV/Å. Atoms tagged 0 stayed where the potentials put them, and those tagged 2 moved as one body. The undoped stacks' and crystalline oxides' values were calculated beforehand in the DFT code, with the same PAW files. A threshold shift is the vacuum step of a blank, which is the same stack with a layer of HfO₂, less this stack's. In trials with P alone, no chain of bonds joined the silica to the hafnia in 3 of 16 cells. The shift of such a cell is that of two separate faces with the oxide between them, and not of a bonded gate stack.", "check_against_measurements": "This method missed its check: for six elements, differences between mean shifts were 0.32 V off, where 0.25 was allowed and predicting no change gives 0.44. That supports a large change's direction, and not its size. The other quantities are unchecked. No measured shift was compared for P. No measured shift was compared for Po.", "limits": "There is no silicon channel, gate metal or fixed charge, and the layer was put at the interface by hand. The potentials have no explicit long-range electrostatics. PET-MAD's energies favour large dipoles more than r²SCAN's do, so it probably exaggerates differences between layers. The slab's free faces can set its gap. The melt's height is fixed by an assumed volume for each oxide, which the added thickness mostly repeats.", "note": "This is one small glass. Its step scatters from glass to glass by 0.6 to 1.2 V, depending on the layer, so only the mean of many is a prediction. A state's shares are as the DFT code divides it among the atoms, and another division would give other shares.", "zero_of_the_shifts": "The blank only adds HfO₂ to HfO₂, which should shift nothing, yet its vacuum step lies 0.26 ± 0.05 V from that of the stack with no layer, for an unknown cause. So the zero of these shifts is unsure by about that much, and those from the blank were mostly more negative than the measured ones.", "threshold_shift_of_all_cells_V": {"mean": -1.216, "standard_error": 0.086, "cells": 121, "mean_from_the_stack_with_no_layer": -0.967}, "r2SCAN": {"vacuum_step_hafnia_less_silica_eV": 0.89, "slab_gap_eV": 2.024, "highest_filled_state_shares": {"O": 0.96, "Si": 0.0, "Hf": 0.04, "P": 0.0, "Po": 0.0}, "lowest_empty_state_shares": {"O": 0.42, "Si": 0.0, "Hf": 0.06, "P": 0.0, "Po": 0.52}, "threshold_shift_V": -1.774, "largest_force_left_eV_per_angstrom": 0.105, "dopants": {"P": {"effective_coordination_number": 3.94, "oxygen_bond_angstrom": 1.537, "share_of_its_oxygens_on_Si": 0.04, "share_of_its_oxygens_on_Hf": 0.91}, "Po": {"effective_coordination_number": 2.97, "oxygen_bond_angstrom": 1.986, "share_of_its_oxygens_on_Si": 0.17, "share_of_its_oxygens_on_Hf": 0.83}}, "Si_O_Si_bridges": 47, "oxygens_on_one_Si": 2, "O_O_bonds": 0}, "structure_from_the_learned_potentials": {"cell_angstrom": [10.5, 10.5, 30.0], "elements": "O Si O O O O Si O O O Si O O Si O O Si Si Si O O Si O O O Si Si O Si O O O Si O O Si Si O O Si O Si O Si O O O O Si Si O O Si O O Si O O Si O O O O O O O Si O O O Si O O O Hf O O O O O Hf O O Hf O O Hf O O O Hf O O O Hf O O O Hf O Hf O O O O O O O O O O O Hf O O Hf Hf Hf O O Hf O O Hf Hf Hf Hf Hf Hf Hf O O O Hf Hf Hf O O O O O O Hf O O O O O P O O O O O Po O O P P O O P O O O Po O P O O P", "tags": "010010001011001101110100101100110100100110001000000100100001011101101111112212221112112212212112212111222112122222112122222121222111111121111212111111111111111111111111111", "positions_angstrom": [[7.891, 5.193, 6.247], [9.256, 1.79, 10.32], [6.822, 0.282, 7.977], [1.609, 0.13, 7.928], [1.824, 1.459, 10.228], [0.536, 1.276, 5.806], [8.693, 3.921, 6.911], [8.406, 7.182, 7.948], [3.549, 8.752, 11.999], [0.491, 7.145, 7.841], [8.956, 4.654, 10.014], [7.755, 1.885, 9.778], [2.058, 3.404, 5.297], [9.74, 7.282, 8.887], [9.827, 6.046, 10.003], [7.272, 9.193, 9.819], [4.563, 2.6, 8.186], [2.64, 7.535, 11.473], [3.506, 4.725, 11.312], [7.512, 5.057, 10.601], [5.439, 8.671, 7.68], [8.659, 9.396, 10.649], [3.94, 5.146, 5.159], [1.858, 6.798, 5.568], [3.146, 4.97, 9.737], [4.308, 0.776, 5.857], [6.088, 5.764, 10.802], [1.117, 7.794, 11.962], [6.03, 9.64, 8.831], [7.02, 7.79, 5.774], [5.934, 9.619, 12.344], [3.895, 0.862, 11.827], [7.302, 1.797, 8.243], [9.784, 8.65, 9.745], [4.41, 7.724, 5.413], [0.564, 7.515, 6.244], [6.834, 8.292, 12.556], [9.622, 7.086, 5.617], [4.414, 2.258, 5.108], [3.178, 1.988, 10.932], [9.217, 0.362, 11.123], [1.221, 1.483, 8.73], [6.127, 2.892, 8.284], [3.434, 6.524, 5.894], [5.119, 4.666, 11.501], [3.928, 3.719, 7.231], [5.436, 10.142, 5.5], [4.317, 1.161, 7.449], [8.194, 6.815, 6.368], [3.628, 3.622, 5.642], [8.135, 2.38, 6.959], [3.008, 6.06, 12.1], [0.884, 2.815, 6.226], [3.536, 6.479, 7.504], [10.131, 1.504, 8.997], [1.424, 10.497, 6.306], [8.848, 4.271, 8.472], [2.868, 0.084, 5.569], [5.616, 8.594, 6.064], [9.562, 3.345, 10.839], [0.703, 9.109, 5.987], [6.236, 7.02, 11.798], [2.873, 3.329, 11.81], [4.854, 9.934, 9.906], [10.112, 3.799, 6.138], [4.096, 2.454, 9.702], [3.735, 6.339, 9.068], [1.507, 2.741, 7.743], [5.335, 6.328, 9.467], [8.36, 8.577, 12.042], [4.561, 9.918, 11.519], [2.906, 7.502, 9.867], [4.476, 5.507, 19.325], [6.568, 0.758, 21.191], [10.05, 0.668, 23.362], [8.303, 10.052, 23.075], [9.952, 1.132, 21.222], [6.551, 9.73, 24.887], [8.301, 7.328, 22.883], [8.298, 2.078, 22.876], [1.525, 9.932, 18.044], [5.562, 9.046, 15.792], [6.445, 3.958, 17.664], [4.8, 8.582, 24.464], [8.513, 4.512, 19.661], [3.071, 0.956, 21.262], [1.299, 8.584, 24.468], [1.299, 4.806, 23.078], [3.833, 0.533, 14.773], [4.799, 10.053, 23.073], [8.299, 3.329, 24.462], [6.388, 3.286, 20.629], [8.3, 4.803, 23.076], [3.183, 5.61, 21.299], [6.586, 4.978, 19.574], [3.051, 2.037, 24.831], [3.054, 7.288, 24.84], [3.383, 3.341, 20.242], [6.55, 5.917, 23.367], [3.458, 9.469, 17.717], [9.951, 10.284, 15.023], [8.057, 1.664, 19.041], [4.797, 4.805, 23.076], [6.546, 7.289, 24.835], [6.549, 2.037, 24.829], [2.014, 5.025, 19.115], [10.121, 3.717, 14.715], [4.796, 7.33, 22.88], [5.045, 0.954, 18.974], [4.797, 2.079, 22.876], [10.046, 2.036, 24.834], [1.299, 10.054, 23.075], [3.049, 0.668, 23.361], [1.296, 7.332, 22.885], [1.405, 7.743, 18.286], [6.739, 10.301, 19.39], [8.301, 8.582, 24.466], [1.419, 4.291, 15.696], [3.048, 9.73, 24.888], [1.296, 2.081, 22.878], [4.798, 3.329, 24.461], [10.051, 9.728, 24.891], [10.047, 7.286, 24.844], [10.424, 5.178, 19.059], [10.049, 5.919, 23.369], [1.26, 1.865, 20.676], [1.298, 3.332, 24.464], [6.551, 0.666, 23.36], [3.048, 5.92, 23.368], [4.584, 0.172, 16.78], [1.312, 0.394, 14.454], [10.148, 8.391, 14.339], [3.352, 4.5, 16.476], [8.582, 2.613, 20.734], [4.691, 7.34, 20.775], [7.409, 2.058, 17.165], [6.549, 4.478, 24.889], [0.043, 3.504, 20.384], [1.348, 5.954, 14.569], [1.299, 1.187, 18.922], [6.316, 6.121, 21.184], [10.049, 4.477, 24.892], [4.822, 1.871, 20.736], [3.048, 4.478, 24.891], [0.851, 9.317, 20.0], [9.303, 1.776, 16.269], [9.242, 1.511, 13.865], [0.418, 6.749, 20.359], [6.98, 8.742, 15.406], [7.672, 3.135, 15.202], [6.918, 7.811, 14.123], [6.736, 6.728, 18.408], [7.732, 7.788, 16.41], [8.085, 8.837, 18.71], [10.489, 6.765, 13.339], [5.372, 2.165, 16.287], [6.69, 0.24, 17.314], [7.98, 7.504, 18.001], [1.34, 7.873, 19.813], [7.877, 9.899, 15.046], [0.036, 9.847, 16.761], [3.215, 4.85, 19.978], [5.615, 8.849, 20.077], [2.472, 1.035, 16.655], [2.792, 7.867, 20.382], [5.236, 4.135, 15.967], [9.21, 6.646, 18.058], [9.096, 2.601, 14.914], [0.329, 4.457, 17.256], [2.291, 2.65, 14.769], [2.474, 1.154, 15.109]]}, "structure_after_r2SCAN": {"cell_angstrom": [10.5, 10.5, 30.0], "elements": "O Si O O O O Si O O O Si O O Si O O Si Si Si O O Si O O O Si Si O Si O O O Si O O Si Si O O Si O Si O Si O O O O Si Si O O Si O O Si O O Si O O O O O O O Si O O O Si O O O Hf O O O O O Hf O O Hf O O Hf O O O Hf O O O Hf O O O Hf O Hf O O O O O O O O O O O Hf O O Hf Hf Hf O O Hf O O Hf Hf Hf Hf Hf Hf Hf O O O Hf Hf Hf O O O O O O Hf O O O O O P O O O O O Po O O P P O O P O O O Po O P O O P", "tags": "010010001011001101110100101100110100100110001000000100100001011101101111112212221112112212212112212111222112122222112122222121222111111121111212111111111111111111111111111", "positions_angstrom": [[7.891, 5.193, 6.247], [9.254, 1.836, 10.313], [6.822, 0.282, 7.977], [1.609, 0.13, 7.928], [1.812, 1.489, 10.224], [0.536, 1.276, 5.806], [8.693, 3.921, 6.911], [8.406, 7.182, 7.948], [3.563, 8.73, 11.954], [0.491, 7.145, 7.841], [8.919, 4.699, 10.014], [7.75, 1.886, 9.772], [2.058, 3.404, 5.297], [9.74, 7.282, 8.887], [9.814, 6.068, 9.992], [7.273, 9.21, 9.824], [4.563, 2.6, 8.186], [2.559, 7.566, 11.459], [3.498, 4.772, 11.346], [7.47, 5.154, 10.569], [5.439, 8.671, 7.68], [8.683, 9.439, 10.619], [3.94, 5.146, 5.159], [1.858, 6.798, 5.568], [3.218, 4.995, 9.744], [4.308, 0.776, 5.857], [6.083, 5.882, 10.932], [1.043, 7.884, 11.914], [6.03, 9.64, 8.831], [7.02, 7.79, 5.774], [5.936, 9.699, 12.256], [3.86, 0.853, 11.796], [7.302, 1.797, 8.243], [9.78, 8.688, 9.691], [4.41, 7.724, 5.413], [0.564, 7.515, 6.244], [6.888, 8.447, 12.609], [9.622, 7.086, 5.617], [4.414, 2.258, 5.108], [3.17, 2.01, 10.93], [9.235, 0.406, 11.12], [1.221, 1.483, 8.73], [6.127, 2.892, 8.284], [3.434, 6.524, 5.894], [5.106, 4.772, 11.596], [3.928, 3.719, 7.231], [5.436, 10.142, 5.5], [4.317, 1.161, 7.449], [8.194, 6.815, 6.368], [3.628, 3.622, 5.642], [8.135, 2.38, 6.959], [2.917, 6.095, 12.089], [0.884, 2.815, 6.226], [3.536, 6.479, 7.504], [10.127, 1.524, 8.986], [1.424, 10.497, 6.306], [8.848, 4.271, 8.472], [2.868, 0.084, 5.569], [5.616, 8.594, 6.064], [9.528, 3.386, 10.815], [0.703, 9.109, 5.987], [6.327, 7.038, 12.056], [2.885, 3.352, 11.789], [4.825, 9.935, 9.863], [10.112, 3.799, 6.138], [4.096, 2.449, 9.695], [3.72, 6.403, 9.096], [1.507, 2.741, 7.743], [5.288, 6.53, 9.64], [8.405, 8.635, 12.018], [4.534, 9.926, 11.475], [2.783, 7.513, 9.839], [4.664, 6.764, 19.171], [6.742, 1.848, 21.077], [10.18, 1.778, 23.263], [8.432, 11.162, 22.976], [10.028, 2.159, 21.112], [6.68, 10.84, 24.788], [8.431, 8.438, 22.784], [8.428, 3.188, 22.776], [1.725, 11.034, 17.896], [5.84, 10.017, 15.665], [6.596, 4.996, 17.616], [4.929, 9.692, 24.365], [8.697, 5.654, 19.66], [3.219, 2.1, 21.122], [1.429, 9.694, 24.368], [1.429, 5.916, 22.978], [4.034, 1.54, 14.656], [4.929, 11.163, 22.973], [8.429, 4.439, 24.362], [6.605, 4.372, 20.557], [8.43, 5.913, 22.976], [3.368, 6.698, 21.17], [6.764, 6.08, 19.527], [3.181, 3.147, 24.732], [3.184, 8.398, 24.741], [3.797, 4.512, 19.978], [6.68, 7.027, 23.267], [3.684, 10.582, 17.598], [10.18, 11.318, 14.843], [8.247, 2.784, 18.932], [4.927, 5.915, 22.977], [6.676, 8.399, 24.736], [6.679, 3.147, 24.73], [2.209, 6.106, 19.013], [10.433, 4.671, 14.657], [4.926, 8.44, 22.781], [5.307, 2.039, 18.832], [4.927, 3.189, 22.776], [10.176, 3.146, 24.735], [1.429, 11.164, 22.976], [3.179, 1.778, 23.261], [1.426, 8.442, 22.786], [1.669, 8.886, 18.2], [6.96, 11.372, 19.315], [8.431, 9.692, 24.367], [1.681, 5.243, 15.796], [3.178, 10.84, 24.788], [1.426, 3.191, 22.778], [4.928, 4.439, 24.362], [10.181, 10.838, 24.792], [10.177, 8.396, 24.744], [10.624, 6.225, 19.038], [10.179, 7.029, 23.27], [1.326, 2.815, 20.574], [1.428, 4.442, 24.364], [6.681, 1.776, 23.26], [3.178, 7.03, 23.269], [4.851, 1.206, 16.644], [1.501, 1.584, 14.3], [10.666, 9.53, 14.007], [3.58, 5.473, 16.588], [8.709, 3.715, 20.682], [4.834, 8.474, 20.694], [7.631, 3.096, 17.079], [6.679, 5.588, 24.79], [0.214, 4.526, 20.314], [1.572, 6.971, 14.766], [1.429, 2.29, 18.754], [6.454, 7.235, 21.088], [10.179, 5.587, 24.792], [4.991, 2.966, 20.618], [3.177, 5.588, 24.792], [0.984, 10.456, 19.869], [9.494, 2.724, 16.125], [9.376, 2.566, 13.729], [0.607, 7.871, 20.234], [7.228, 9.618, 15.271], [7.963, 4.281, 15.137], [7.072, 8.396, 14.232], [7.032, 7.756, 18.274], [8.09, 8.884, 16.351], [8.336, 9.888, 18.667], [10.554, 7.627, 13.674], [5.618, 3.202, 16.135], [6.962, 1.264, 17.168], [8.272, 8.563, 17.942], [1.518, 9.02, 19.724], [8.123, 10.667, 14.659], [0.258, 10.849, 16.563], [3.458, 5.997, 19.823], [5.814, 9.929, 19.933], [2.653, 2.131, 16.522], [2.939, 9.038, 20.356], [5.418, 5.169, 15.963], [9.514, 7.72, 17.966], [9.323, 3.626, 14.82], [0.463, 5.38, 17.261], [2.668, 3.757, 14.664], [2.713, 2.244, 14.983]]}, "run_times": ["melt and quench of 2 cells with the learned potential PET-MAD, 64 runs (171 atoms): 2,550 to 6,141 s each on 4 vCPUs (AMD EPYC, Intel Xeon).", "r²SCAN relaxation, 126 runs (171 atoms): 370 to 3,231 s each on 16 vCPUs (AMD EPYC, Intel Xeon).", "HSE06 single point, 4 runs (171 atoms): 713 to 1,000 s each on 16 vCPUs (AMD EPYC)."]}